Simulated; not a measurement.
{"formula": "TaVSn", "space_group": "Cmcm", "property": "electric field gradients and quadrupole couplings", "method": {"name": "r²SCAN", "program": "dft", "known_error": "In our tests on 74 crystals, none a known magnet or with a U, 83 quadrupole couplings lay typically 10% from the measured ones, but small ones can be far off, and in four salts with nearly degenerate d orbitals Fe's Mössbauer splittings were mostly 1.6 to 3 times too large."}, "notes": ["The gradients are for atoms at rest. Vzz is the tensor's principal value of largest size. A coupling is the size of eQVzz/h, for the isotope's tabulated quadrupole moment Q (Stone, IAEA, INDC(NDS)-0833, 2021).", "Spin–orbit coupling is left out, which can move the gradients at and beside Ta and Sn. In our tests it moved some heavy elements' by next to nothing, and Bi's in Bi₂Se₃ by over half.", "The gradients are those of the magnetic state, whose order, uneven filling of the orbitals or slight distortion can give a site a gradient or an asymmetry that the structure's symmetry forbids. Where it makes a site's atoms differ, the largest is given. An NQR line leaves out the hyperfine field of that order, which would split it.", "The remaining notes are on the crystal's structure and ground state.", "r²SCAN puts grey tin, the reference for Sn, about 0.1 eV per atom too far below white tin, the metal (against the real difference in Mehl et al., arXiv:2010.07168). So a metal's formation energy can be about 0.1 eV too high for each Sn atom, as our fit to measured intermetallics also finds, with a wide scatter. That changes its energy above the hull only where elemental Sn is a competing phase.", "r²SCAN can give a metal moments that are too large, or that the real one lacks, and can choose the wrong order.", "r²SCAN's large moments on V made several metals' volumes over 5% too large in our tests."], "caution": "Some of these results are doubtful; see the notes after them.", "values": {"sites": {"Ta": {"Vzz_1e21_V_per_m2": 19.7, "asymmetry": 0.05, "isotope": "181Ta", "quadrupole_coupling_size_MHz": 1513, "highest_NQR_line_MHz": 324}, "V": {"Vzz_1e21_V_per_m2": 3.76, "asymmetry": 0.38, "Vzz_axis": "along a", "isotope": "51V", "quadrupole_coupling_size_MHz": 4.72, "highest_NQR_line_MHz": 0.997}, "Sn": {"Vzz_1e21_V_per_m2": 2.71, "asymmetry": 0.63}}}, "structure": {"cell": {"a": 3.482, "b": 13.645, "c": 4.481}, "sites": [["Ta", "4c", 0, 0.2379, 0.25], ["V", "4c", 0, 0.5754, 0.25], ["Sn", "4c", 0, 0.9081, 0.25]], "relaxed_in": "r²SCAN", "starting_structure": "a calculated one from the Alexandria database"}, "ground_state": {"method": "r²SCAN", "program": "dft", "energy_above_hull_meV_per_atom": 79, "magnetic_order": "antiferromagnetic"}, "notes_on_the_results": {"notes": ["By Löwdin's projections, V's d orbitals hold 3.98 electrons, and dxy + dx²−y² − (dxz + dyz)/2 − dz² is +0.13, with z along the axis of Vzz. These counts move charge from anions to cations, so they compare only between sites with like neighbours, and to about 0.03 electron. A positive imbalance makes Vzz more positive, but uneven p orbitals, which aren't counted, often outweigh it.", "At Ta and Sn, a coarser mesh of k-points may change the gradient by up to a quarter, or by 0.04 × 10²¹ V/m² where it is small.", "The remaining notes are on the crystal's structure and ground state.", "In its magnetic order, a distortion strains the crystal by up to 0.2%, which is averaged out in the structure that is given."]}, "run_times": {"this_property": ["r²SCAN single point with electric field gradients, 2 runs (12 atoms, spin-polarised): 19 s (420 k-points) and 82 s (864 k-points) on 16 vCPUs.", "r²SCAN single point (12 atoms, 420 k-points, spin-polarised): 21 s on 16 vCPUs (AMD EPYC).", "Together these used 33 vCPU-minutes."]}}